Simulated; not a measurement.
{"formula": "Rb2AgMnS4", "space_group": "Fddd", "property": "Bader charges", "method": {"name": "r²SCAN+rVV10, with Bader's analysis of the density", "program": "our DFT code", "known_error": "In our tests on over 100 crystals, our DFT code's and VASP's mean charges of an element differed by 0.01 e in the median, and by about 0.3 e at most, in perchlorates, where our DFT code's match a calculation with all the electrons."}, "notes": ["A Bader charge is not an oxidation state: in a salt it's usually smaller, and in an alloy it also counts how the atoms share the space.", "Our own script averages the atoms' charges, and gives any maximum of the density on a bond between two like atoms of a non-metal or metalloid to those atoms.", "The remaining notes are on the crystal's structure and ground state.", "Without a U, the gap in r²SCAN+rVV10 of a compound with moments on an open d shell can be several times too narrow.", "r²SCAN+rVV10 can choose the wrong magnetic order, or give one to a crystal that really has none."], "values": {"mean_charges_e": {"Rb": 0.84, "Ag": 0.35, "Mn": 1.16, "S": -0.8}, "mean_basin_volumes_Å3": {"Rb": 28.8, "Ag": 21.0, "Mn": 10.2, "S": 31.5}}, "structure": {"origin_choice": 2, "cell": {"a": 5.799, "b": 12.959, "c": 22.86}, "sites": [["Rb", "16g", 0.125, 0.125, 0.3031], ["Ag", "8a", 0.125, 0.125, 0.125], ["Mn", "8b", 0.125, 0.125, 0.625], ["S", "32h", 0.0785, 0.2779, 0.8197]], "relaxed_in": "r²SCAN+rVV10", "starting_structure": "a calculated one from the Alexandria database"}, "ground_state": {"method": "r²SCAN+rVV10", "program": "our DFT code", "energy_above_hull_meV_per_atom": 95, "magnetic_order": "ferromagnetic"}, "run_times": {"this_property": ["Our DFT code, r²SCAN+rVV10 single point with Bader charges (16 atoms, 120 k-points, spin-polarised): 72 s on 16 vCPUs (Intel Xeon)."]}}